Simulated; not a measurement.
{"formula": "HgIn2Te2", "space_group": "P2_1/m", "property": "surface energy and work function", "of": {"face": "(1 0 0)", "termination": "HgIn, with Te at 0.20 Å beneath it as cut"}, "method": {"name": "r²SCAN+rVV10 on a slab", "program": "dft"}, "notes": ["The cut breaks 8.2 In–Te (3.07 to 3.09 Å) and 4.1 Hg–Hg (3.33 Å) bonds per nm², for the two new faces together.", "The slab is bare and stoichiometric. A learned potential (PET-OMat) chose its cut and starting positions, from which r²SCAN+rVV10 relaxed it.", "The values leave out spin–orbit coupling."], "caution": "Some of these results are doubtful; see the notes after them.", "structure": {"cell": {"a": 6.159, "b": 4.251, "c": 11.544, "beta": 94.18}, "sites": [["Hg", "2e", 0.2003, 0.25, 0.0392], ["In", "2e", 0.738, 0.25, 0.3929], ["In", "2e", 0.7892, 0.25, 0.7873], ["Te", "2e", 0.2378, 0.25, 0.4047], ["Te", "2e", 0.2904, 0.25, 0.788]], "relaxed_in": "r²SCAN+rVV10", "starting_structure": "a calculated one from the Alexandria database", "slab": {"atoms": 30, "thickness_A": 18.4, "surface_cell": {"a": 4.25, "b": 11.54, "gamma": 90.0}}}, "values": {"surface_energy_J_per_m2": null, "work_function_eV": null}, "ground_state": {"method": "r²SCAN+rVV10", "program": "dft", "energy_above_hull_meV_per_atom": 86, "magnetic_order": "none"}, "notes_on_the_results": {"notes": ["More than 3.5 Å below the face, neighbouring atoms move 0.9 Å against each other as the slab relaxes, so it may no longer be a piece of this crystal. So its figures are unreliable, and none is given as a value."], "on_the_method": {"known_error": "None applies, since it gives no value."}}, "run_times": {"this_property": ["The learned potential PET-OMat, first guess at the structure, which DFT may not use (10 atoms): 12 s on 4 vCPUs (AMD EPYC).", "The learned potential PET-OMat, screening and relaxations of candidate slabs, 3 runs (at most 112 atoms): from 69 s (1 face) to 4.9 min (14 faces) on 16 vCPUs, summing to 8.2 min.", "r²SCAN+rVV10 relaxation in a fixed cell (10 atoms, 54 k-points, cell with vacuum, 6 steps): 28 s on 4 vCPUs (AMD EPYC 9R45).", "r²SCAN+rVV10 relaxation in a fixed cell (20 atoms, 25 k-points, cell with vacuum, 7 steps): 53 s on 16 vCPUs (AMD EPYC).", "r²SCAN+rVV10 single point (10 atoms, 117 k-points, cell with vacuum): 76 s on 4 vCPUs (AMD EPYC 7R32).", "r²SCAN+rVV10 single point, 3 runs: from 22 s (10 atoms, 780 k-points) to 4.0 min (20 atoms, 64 k-points, cell with vacuum) on 16 vCPUs, summing to 5.3 min.", "r²SCAN+rVV10 single point (20 atoms, 384 k-points): 5 s on one H100 GPU.", "r²SCAN+rVV10 relaxation in a fixed cell, 3 runs (30 atoms, cell with vacuum): from 73 s (36 k-points, 11 steps) to 3.8 min (36 k-points, 7 steps) on 16 vCPUs, summing to 6.3 min.", "r²SCAN+rVV10 single point, 4 runs: from 12 s (10 atoms, 715 k-points) to 60 s (30 atoms, 65 k-points, cell with vacuum) on 16 vCPUs, summing to 2.3 min.", "Together these used 6.3 vCPU-hours and 5 s of an H100.", "These runs were for 5 cuts of its faces together."]}}